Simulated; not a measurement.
{"formula": "MnSn2SbO8", "space_group": "Cmmm", "property": "orbital make-up of the electronic states", "method": {"name": "r²SCAN+U (U = 1.7 eV on Mn), with Löwdin's projections of the states", "program": "our DFT code", "known_error": "In our tests on eleven compounds of Cr to Ni, VASP's U, which acts on other orbitals than our DFT code's, gave the d states 1 to 9 points more of the valence edge, in one made the lowest empty state another band's, and moved the d states' centre up by up to 0.4 eV and the anion's p down by up to 0.6 in the five where those were compared, while another choice of orbitals often changes a share by 10 to 60% of itself."}, "notes": ["Our DFT code projects the states on free atoms' orbitals, made orthogonal by Löwdin's method, and our own script averages over energy, so counts and shares are approximate.", "A shell's centre is the mean energy of the middle 80% of its filled states, over all its element's atoms, and its marks are the means around their 10% and 90% points. Its count includes its share of the bonds, so a formally empty shell has one too.", "What a shell has below the lowest energy that is counted, as in the 2s bands of N, O and F, is left out, so its count can be short.", "Energies are from the valence-band top, and states are counted down to −12 eV, or −17 for Sn 5s and Sb 5s. A shell may have gaps between its marks, so its centre is a mean and needn't be a level. Weight in a distant band can pull a mark far out, and the centre too.", "The U lowers the filled states of the shell that it acts on and raises the empty ones, so these figures depend on its size.", "The shares of the highest filled and the lowest empty state are means over any states that are degenerate with them. Those within 0.3 eV can differ, since a flatter band nearby can outweigh that state.", "The rest of the states lies in shells that aren't named, such as most elements' outer s, or in no orbital, as between the atoms. Most metals' empty p shells aren't projected on, so their neighbours' counts and shares take in part of that weight.", "These states are calculated without spin–orbit coupling, which would split Sb 5p and Sn 5p.", "The remaining notes are on the crystal's structure and ground state.", "In our tests on oxides, the gap in r²SCAN with a U missed measured ones by 0.5 eV on average, and was about as often too wide as too narrow.", "r²SCAN+U can choose the wrong magnetic order, or give one to a crystal that really has none."], "caution": "The crystal's structure or ground state is in some doubt; see the notes after the results.", "values": {"filled_shells": {"Mn 3d": {"electrons_per_atom": 4.8, "centre_eV": -3.87, "lower_mark_eV": -5.8, "upper_mark_eV": -1.2}, "Sn 5s": {"electrons_per_atom": 0.6, "centre_eV": -7.66, "lower_mark_eV": -9.0, "upper_mark_eV": -5.1}, "Sn 5p": {"electrons_per_atom": 0.9, "centre_eV": -5.07, "lower_mark_eV": -7.0, "upper_mark_eV": -3.1}, "Sb 5s": {"electrons_per_atom": 0.7, "centre_eV": -9.17, "lower_mark_eV": -10.0, "upper_mark_eV": -6.3}, "Sb 5p": {"electrons_per_atom": 1.1, "centre_eV": -5.74, "lower_mark_eV": -7.7, "upper_mark_eV": -3.5}, "O 2p": {"electrons_per_atom": 5.1, "centre_eV": -3.53, "lower_mark_eV": -6.8, "upper_mark_eV": -1.6}}, "shares_within_0.3_eV_of_the_valence_band_top_percent": {"O 2p": 54, "Mn 3d": 38, "Sb 5p": 1, "Sn 5p": 1, "the rest": 5}, "shares_within_0.3_eV_of_the_conduction_band_bottom_percent": {"Mn 3d": 55, "O 2p": 32, "Sn 5s": 3, "Sn 5p": 2, "the rest": 9}, "shares_of_the_highest_filled_state_percent": {"O 2p": 59, "Mn 3d": 36, "Sb 5p": 1, "the rest": 4}, "shares_of_the_lowest_empty_state_percent": {"Mn 3d": 56, "O 2p": 25, "Sn 5s": 5, "Sb 5s": 2, "Sn 5p": 1, "the rest": 11}}, "structure": {"cell": {"a": 6.518, "b": 6.628, "c": 6.387}, "sites": [["Mn", "2a", 0, 0, 0], ["Sn", "4l", 0, 0.5, 0.2464], ["Sb", "2d", 0, 0, 0.5], ["O", "4g", 0.2959, 0, 0], ["O", "4h", 0.3023, 0, 0.5], ["O", "8n", 0, 0.1915, 0.2607]], "relaxed_in": "r²SCAN+U (U = 1.7 eV on Mn)", "starting_structure": "a calculated one from the Alexandria database"}, "ground_state": {"method": "r²SCAN+U", "program": "our DFT code", "energy_above_hull_meV_per_atom": 18, "magnetic_order": "antiferromagnetic"}, "notes_on_the_results": {"notes": ["The remaining notes are on the crystal's structure and ground state.", "The electrons with a U may settle in several states, and this is the lowest that a search found in this cell."]}, "run_times": {"this_property": ["Our DFT code, r²SCAN+U single point with density of states (24 atoms, 96 k-points, 768-point k-mesh for the density of states, spin-polarised): 62 s on 16 vCPUs (AMD EPYC)."]}}